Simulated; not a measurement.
{"property": "adsorption energy", "adsorbate": "C4F6", "adsorbate_name": "hexafluorobutadiene", "adsorbate_formula": "C4F6", "surface": "bare Al(111)", "series": ["Adsorption of the fluorocarbons on bare Al(111), changing the carbon frame", "Adsorption of C4F6 on the close-packed faces of bare metals, changing the metal"], "definition": "The energy of the slab with one adsorbate, less those of the relaxed clean slab and the free adsorbate, so that a negative one means binding. It has no zero-point, thermal or spin–orbit term.", "method": "Plane-wave PAW DFT, with a dipole correction and Gaussian smearing of 0.2 eV, extrapolated to none. r²SCAN+rVV10 relaxed the slabs at a cutoff of 570 eV with a shifted 2×2 mesh, and their energies are single points with a Γ-centred 3×3 mesh. rev-vdW-DF2 and vdW-DF2 each relaxed the lowest structure and its references again, with no search of its own (so a looser form may be lower in it) and with the slab scaled to its own lattice, at 510 eV (570 for vdW-DF2). The free adsorbate is in a box, at Γ with 0.01 eV of smearing, relaxed from a conformer that the learned potential OrbMol chose. The DFT code's cutoffs are the middle of a smooth edge, and its single points have its search for lower electronic states. The slab's runs have no spin.", "slab": "The slab was cut from the bulk crystal, with 4 atomic layers. The lowest 2 are held at the bulk's places. Its cell has 64 Al, and one adsorbate on one side, which is 0.91 per nm².", "search": "The learned potential PET-MAD with D3 and another learned potential proposed poses from 240 starts and 64 further moves. DFT took a few steps in 17 trials, and went on to relax 5. The search was for the whole molecule, and didn't look for its reactions, whose products may lie much lower. Starts were put in contact, so a barrier may lie between the gas and a structure here.", "known_errors": "Against 16 measured energies of NH₃ and small organic molecules on Cu, Ag, Au and Pt, r²SCAN+rVV10 failed our check. It missed them by 0.22 eV on average (31% of their mean), always binding too strongly, and changes between like cases by 0.22 eV (42%). The other methods' errors in the energies were 11% in rev-vdW-DF2, 34% in vdW-DF2 and 55% in RPBE (4 cases). None of those adsorbates had F. Against the RPA on its own structures, on Cu, Ru, Mo and TiN, r²SCAN+rVV10 bound molecules more strongly by 0.42 eV on average (44%, in 38 cases), and atoms and radicals by 0.45 eV (12%, in 17). rev-vdW-DF2 did so by 21% and 13%. In 70 random cases, two searches that were at least as thorough as this one differed by over 0.05 eV in five (by up to 1.2 eV, or about 50%), and in a sixth only one of them found a minimum with the molecule whole. So a lower structure is missed in a few per cent or more. In 25 cases, 1.3 to 2 times the area moved the energy by 0.02 eV on average (1%), and 0.19 at most. On ten metallic faces two more held layers moved CO's and O's energies by 0.06 eV on average (2%), and by 0.13 at most.", "doubts": ["Some of these results are doubtful; see the notes after them."], "adsorption_energy_eV": {"r²SCAN+rVV10": -1.12, "rev-vdW-DF2": -1.15, "vdW-DF2": -1.27}, "agreement": "The 3 functionals agree on the sign. They span 0.15 eV, or 13% of r²SCAN+rVV10's value.", "lower_product_from_another_start": {"about": "So in r²SCAN+rVV10 the whole adsorbate is at best metastable. The barrier to this wasn't calculated and may be high, and other products may lie lower.", "binding": "It is split into 2 × F (bonded to the surface's Al) and C4F4 (bonded to the surface's Al). Within the adsorbate 2 C–F bonds opened.", "energy_from_the_same_zero_eV": {"r²SCAN+rVV10": -5.06, "rev-vdW-DF2": -5.06, "vdW-DF2": -5.83}}, "log10_of_the_desorption_rate_per_s": {"about": "Only an estimate, which takes the binding energy for the barrier. Its prefactor of 1e16 per second is assumed, and could be off by two or three powers of ten. Each 0.1 eV of error in the energy is about another, and r²SCAN+rVV10 mostly binds too strongly, so the true rate is probably higher, and may lie outside the range. A reaction may come first.", "150 °C": {"r²SCAN+rVV10": 3, "range_over_the_functionals": [1, 3]}, "300 °C": {"r²SCAN+rVV10": 6, "range_over_the_functionals": [5, 6]}}, "in_r²SCAN+rVV10": {"geometry": {"about": "A bond here is a distance within 0.4 Å of the sum of two covalent radii, or 0.3 Å with H.", "binding": "2 of its C are each bonded to 1 Al of the surface.", "bonds_to_the_surface": {"adsorbate C (which had bonds to 1 C and 2 F) to surface Al": {"ang": [2.1, 2.1], "bond_index_ICOBI": [0.64, 0.64]}}, "height_of_its_lowest_C_over_the_outermost_Al_ang": 2.33, "its_most_changed_bonds_free_and_adsorbed_ang": {"C–C": [[1.333, 1.499], [1.333, 1.497], [1.437, 1.344]], "C–F": [[1.309, 1.389], [1.308, 1.387], [1.312, 1.384], [1.312, 1.383]]}, "largest_move_in_the_slab_but_for_H_ang": {"Al": 0.24}, "shortest_distance_to_its_periodic_images_ang": 5.54}, "parts_of_the_energy_eV": {"straining_the_slab": 0.15, "straining_the_adsorbate": 3.44, "between_its_periodic_images_without_the_slab": 0.0, "joining_the_two_in_those_shapes": -4.71}, "rVV10's_term_within_the_whole_eV": -0.38, "bader_charges_e": {"warning": "Some basins in these runs were ill defined or lay off the nuclei, so these charges are less sure than usual.", "net_on_the_adsorbate's_atoms": -1.6, "at_its_closest_bonds_before_and_after": {"adsorbate C (which had bonds to 1 C and 2 F)": [1.26, 0.63], "surface Al": [0.01, 0.79]}}, "dipole_of_the_free_adsorbate_debye": 1.0, "work_function_clean_and_covered_eV": [4.17, 5.1], "other_relaxed_structures": [{"binding": "No atom of it is within bonding distance of the surface, and it has no ordinary hydrogen bond.", "energy_from_the_same_zero_eV": -0.39}], "structure": {"about": "In Å, from the slab's nearest atom, with z along the outward normal.", "cell_ang": [[11.281, 0.0, 0.0], [-5.641, 9.77, 0.0], [0.0, 0.0, 28.0]], "adsorbate": ["F 4.29 0.35 2.48", "C 2.99 0.03 2.11", "F 2.76 -1.23 2.62", "C 2.09 1.03 2.77", "F 2.72 2.08 3.33", "C 0.75 1.04 2.77", "F 0.12 2.09 3.32", "C -0.15 0.05 2.09", "F -1.45 0.39 2.44", "F 0.04 -1.22 2.63"], "nearest_atoms_of_the_slab": ["Al 0.00 0.00 0.00", "Al 2.86 0.01 0.01", "Al -2.82 0.01 -0.28", "Al 5.68 0.01 -0.27", "Al 1.43 -2.44 -0.29", "Al -1.40 2.48 -0.29", "Al 1.42 2.49 -0.28", "Al -1.41 -2.44 -0.28", "Al 4.26 -2.44 -0.27", "Al 4.25 2.48 -0.28"]}}, "as_the_other_functionals_relaxed_it": {"rev-vdW-DF2": {"lattice_longer_by_percent": 1.3, "bond_from_its_C_to_Al_ang": 2.1}, "vdW-DF2": {"lattice_longer_by_percent": 2.6, "bond_from_its_C_to_Al_ang": 2.08}}, "orbital_levels_from_the_vacuum_eV": {"about": "An empty level within 1.2 eV of the vacuum is left out.", "r²SCAN+rVV10": {"free_adsorbate": {"highest_filled": -6.39, "lowest_empty": -1.8}}}, "notes_on_the_results": {"doubts": ["In vdW-DF2 the lower product moved an atom of the slab by 1.2 Å, against 0.3 in r²SCAN+rVV10, and opened 8 bonds in all, against 2, so that value may be for another structure."]}, "runs_below": "They are those on the slab with its adsorbate, and any that ran out of memory. The references' had like inputs, and are left out with their warnings. The first steps were stopped after six on purpose, which the DFT code can call a failure.", "run_times": ["relaxations with a learned potential, and not DFT (74 atoms): 24 s on one shared H100.", "search for poses with the learned potential PET-MAD-S 1.6.0 and D3 (74 atoms): 1,090 s on 16 vCPUs (AMD EPYC).", "r²SCAN+rVV10 first steps from several poses in the DFT code, 5 runs (74 atoms): 154 to 760 s each on 8 vCPUs (AMD EPYC, Intel Xeon).", "r²SCAN+rVV10 relaxation, 4 runs (74 atoms): 27 to 292 s each on 8 vCPUs (AMD EPYC, Intel Xeon).", "r²SCAN+rVV10 single point, 3 runs (74 atoms): 70 to 433 s each on 8 vCPUs (AMD EPYC, Intel Xeon).", "rev-vdW-DF2 relaxation, 2 runs (74 atoms): 83 to 161 s each on 8 vCPUs (AMD EPYC, Intel Xeon).", "rev-vdW-DF2 single point, 2 runs (74 atoms): 36 to 39 s each on 8 vCPUs (AMD EPYC).", "vdW-DF2 relaxation, 2 runs (74 atoms): 295 to 373 s each on 8 vCPUs (AMD EPYC, Intel Xeon).", "vdW-DF2 single point, 2 runs (74 atoms): 38 to 40 s each on 8 vCPUs (AMD EPYC)."]}